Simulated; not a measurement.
{"formula": "Tl2Hg3Te4", "space_group": "C2/c", "property": "an insulator's quasiparticle gap, as photoemission measures it", "method": {"name": "G₀W₀, starting from the crystal as relaxed in r²SCAN+rVV10", "program": "dft", "settings": {"start": "PBE"}, "as_run": ["G₀W₀ from PBE, by the DFT code, on the structure that r²SCAN+rVV10 relaxed in the DFT code, with the screening's full dependence on frequency and without spin–orbit coupling or phonons."], "by_quantity": ["band gap, least direct gap: G₀W₀ from PBE"], "in_general": "One step of many-body perturbation theory corrects a starting functional's band edges for screened exchange and correlation. Excitons, phonons and spin–orbit coupling, which usually lower absorption edges, are left out. Started from r²SCAN it averaged 0.1 eV above 24 simple solids' measured gaps, and started from HSE06 0.3, scattering by 0.2. From r²SCAN, shallow filled d levels left gaps too narrow, by 1.4 eV in CuCl and 0.5 in ZnO, probably partly because our basis is incomplete. The DFT code calculates the quasiparticle levels. Our own scripts extrapolate them in plane waves and k-points, interpolate the corrections onto the crystal's denser bands, and for heavy atoms may estimate spin–orbit coupling from its effect in r²SCAN.", "caveats": ["One step of GW depends on its start. From PBE it usually leaves gaps too narrow, most with shallow filled d levels, or where it more than doubles PBE's gap."]}, "notes": ["G₀W₀ from PBE, by the DFT code, on the structure that r²SCAN+rVV10 relaxed in the DFT code, with the screening's full dependence on frequency and without spin–orbit coupling or phonons."], "values": {"band_gap_by_G₀W₀_from_PBE_in_eV": 1.22, "least_direct_gap_by_G₀W₀_from_PBE_in_eV": 1.22, "excess_of_the_least_direct_gap_over_the_band_gap_by_G₀W₀_from_PBE_in_eV": 0}, "structure": {"cell": {"a": 12.718, "b": 7.432, "c": 13.809, "beta": 117.38}, "sites": [["Tl", "8f", 0.1561, 0.0887, 0.0424], ["Hg", "4e", 0, 0.1399, 0.25], ["Hg", "8f", 0.0571, 0.3749, 0.6521], ["Te", "8f", 0.1064, 0.3658, 0.4368], ["Te", "8f", 0.1872, 0.0964, 0.7698]], "relaxed_in": "r²SCAN+rVV10", "starting_structure": "a measured one from the Crystallography Open Database"}, "notes_on_the_results": {"notes": ["Band gap by G₀W₀: 1.22 eV, direct, at Γ.", "In PBE, G₀W₀'s two edge states lie 0.66 eV apart. With bare exact exchange in place of PBE's exchange and correlation they would lie 5.7 eV apart, so screening takes back 4.4 eV. The quasiparticles' weights Z are 0.74 at the top and 0.76 at the bottom.", "Convergence: 9 k-points, with the screening and the empty bands cut off at 100 eV, give an unconverged 1.14 eV. Extrapolating the mesh, from 4 and 9 points, changes that by +0.07 eV. Extrapolating the basis, by runs with harder PAW files and cutoffs of up to 260 eV on a coarser mesh, and by a remainder that is fitted to higher cutoffs in small cells, changes it by +0.01 eV. The numerical error is about ±0.08 eV, mostly from the k-mesh.", "Spin–orbit coupling narrows r²SCAN's gap by 0.14 eV."], "on_the_method": {"caveats": ["The numerical error is about ±0.08 eV, mostly from the k-mesh."], "uncertainty_of_the_calculation": {"band gap": "0.08 eV"}}}, "run_times": {"this_calculation": ["G₀W₀@PBE quasiparticle energies with their ground state, 3 runs (18 atoms): from 2.6 min (4 k-points, 1,466 bands, 100 eV screening cutoff) to 11 min (9 k-points, 1,466 bands, 100 eV screening cutoff) on 16 vCPUs, summing to 19 min.", "G₀W₀@PBE quasiparticle energies with their ground state, 2 runs (18 atoms, 1 k-point): 84 s (1,466 bands, 100 eV screening cutoff) and 4.7 min (1,582 bands, 105 eV screening cutoff) on 4 vCPUs (AMD EPYC).", "G₀W₀@PBE quasiparticle energies with their ground state (18 atoms, 1 k-point, 5,682 bands, 260 eV screening cutoff): 7.1 min on 60 vCPUs (AMD EPYC).", "r²SCAN+rVV10 single point with band energies (18 atoms, 50 k-points, bands at 3 k-points): 22 s on 4 vCPUs (AMD EPYC).", "r²SCAN single point, 2 runs (18 atoms): 10 s (15 k-points) and 25 s (60 k-points) on 4 vCPUs.", "r²SCAN single point with band energies, 2 runs (18 atoms, 50 k-points): 33 s (bands at 22 k-points) and 1.9 min (bands at 90 k-points) on 4 vCPUs.", "r²SCAN+SOC single point with band energies (18 atoms, 30 k-points, with a search for the band edges over many further k-points): 65 s on 16 vCPUs (AMD EPYC).", "Together these used 13 vCPU-hours."]}}